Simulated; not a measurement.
{"formula": "CaNb3O8", "space_group": "Cm", "property": "electronic permittivity and Born charges", "method": {"name": "HSE06 perturbation theory, with the ions held, on the structure from r²SCAN, in its magnetic order", "program": "dft", "known_error": "In our tests of HSE06 on 15 magnetic insulators, beside four in which it gave no value or didn't finish, the electronic permittivity was typically 6% from the measured one, and no crystal's mean error was much over 10%, except in two compounds of Eu, whose values were 20 and 51% too high, but no tested crystal had a moment on a 4d or 5d metal."}, "notes": ["HSE06, or a U, can also open a gap in a crystal that is really a metal, and an insulator's response then doesn't apply to it.", "The indices and the reflectance, at normal incidence, hold well below the gap and above the vibrations, and the polarisability is by Clausius and Mossotti's relation. A single permittivity is a mean over directions, and the single index and the reflectance follow from the mean electronic permittivity. The principal indices are listed lowest first, and the birefringence is their spread.", "Tensors have x along a and y in the plane of a and b, and a Born tensor is that of the atom at its site's listed position, with a row for each direction of the field. An element's sites are numbered in the structure's order.", "The structure's stability wasn't tested in HSE06.", "The remaining notes are on the crystal's structure and ground state.", "Without a U, r²SCAN can turn an insulating oxide or halide with moments into a metal.", "r²SCAN can give a metal moments that are too large, or that the real one lacks, and can choose the wrong order."], "caution": "Some of these results are doubtful; see the notes after them.", "values": {"electronic_permittivity": 7.59, "refractive_index": 2.76, "principal_refractive_indices": [2.478, 2.706, 3.052], "birefringence": 0.574, "reflectance_below_the_gap": 0.219, "electronic_polarisability_Å3_per_formula_unit": 28.3, "electronic_permittivity_tensor": [[7.26, 0, -0.27], [0, 9.32, 0], [-0.27, 0, 6.2]], "born_charges_e": [{"site": "Ca", "mean": 2.71, "tensor": [[3.12, 0, 0.58], [0, 2.05, 0], [0.16, 0, 2.97]]}, {"site": "Nb1", "mean": 5.46, "tensor": [[5.23, 0, 0.93], [0, 5.69, 0], [0.66, 0, 5.46]]}, {"site": "Nb2", "mean": 6.4, "tensor": [[4.19, 0, -0.5], [0, 8.57, 0], [-0.09, 0, 6.43]]}, {"site": "Nb3", "mean": 5.39, "tensor": [[4.37, 0, -0.24], [0, 5.48, 0], [-2.06, 0, 6.32]]}, {"site": "O1", "mean": -1.79, "tensor": [[-1.13, 0, -1.56], [0, -0.93, 0], [-0.06, 0, -3.3]]}, {"site": "O2", "mean": -2.37, "tensor": [[-2.89, 0, -0.29], [0, -1.11, 0], [-1.9, 0, -3.11]]}, {"site": "O3", "mean": -0.89, "tensor": [[0.98, 0, -0.12], [0, -1.02, 0], [1.17, 0, -2.63]]}, {"site": "O4", "mean": -1.96, "tensor": [[-0.73, 0, 1.22], [0, -1.3, 0], [0.2, 0, -3.85]]}, {"site": "O5", "mean": -2.81, "tensor": [[-2.79, 0, 0.1], [0, -2.16, 0], [1.69, 0, -3.47]]}, {"site": "O6", "mean": -3.37, "tensor": [[-4.85, 0, 0.11], [0, -4.08, 0], [-0.55, 0, -1.19]]}, {"site": "O7", "mean": -3.14, "tensor": [[-1.26, 0, 0.18], [0, -6.65, 0], [0.48, 0, -1.51]]}, {"site": "O8", "mean": -3.63, "tensor": [[-4.24, 0, -0.43], [0, -4.53, 0], [0.29, 0, -2.12]]}]}, "structure": {"cell": {"a": 13.183, "b": 3.917, "c": 6.931, "beta": 105.27}, "sites": [["Ca", "2a", 0, 0, 0], ["Nb", "2a", 0.0973, 0, 0.5838], ["Nb", "2a", 0.2967, 0, 0.0075], ["Nb", "2a", 0.3896, 0, 0.5821], ["O", "2a", 0.0719, 0, 0.3218], ["O", "2a", 0.1514, 0, 0.914], ["O", "2a", 0.2503, 0, 0.6389], ["O", "2a", 0.3388, 0, 0.2988], ["O", "2a", 0.4255, 0, 0.9027], ["O", "2a", 0.5555, 0, 0.6101], ["O", "2a", 0.8161, 0, 0.0097], ["O", "2a", 0.937, 0, 0.62]], "relaxed_in": "r²SCAN", "starting_structure": "a calculated one from the Alexandria database"}, "ground_state": {"method": "r²SCAN", "program": "dft", "energy_above_hull_meV_per_atom": 97, "magnetic_order": "ferromagnetic", "kind_of_order_is_decided_in_this_method": false}, "notes_on_the_results": {"notes": ["For one entry of the Born tensor of the site O3, PBEsol+U, on its own structure, gives −3.16 e and HSE06 gives 0.98 e. So large a difference is rare in our runs, and either calculation's Born charges may be far off, as may any figure that rests on them.", "The crystal has no gap in r²SCAN, and a separate run found one of 0.60 eV in HSE06.", "Where the gap without exact exchange is narrow or closed, as it is here, HSE06's electronic permittivity can be far off.", "The remaining notes are on the crystal's structure and ground state.", "The magnetic order is undecided, since the lowest states are too close to rank with confidence.", "The gap depends on the order: in r²SCAN and on the same k-points, another state, with opposed spins and no net moment, has a gap of 0.26 eV."]}, "run_times": {"this_property": ["HSE06 single point (12 atoms, 60 k-points, spin-polarised): 49 s on 16 vCPUs (AMD EPYC).", "HSE06 DFPT permittivity and Born charges with their ground state (12 atoms, 60 k-points, further k-points of its own for the field's response, spin-polarised): 7.5 min on 32 vCPUs (AMD EPYC).", "Together these used 4.2 vCPU-hours."]}}